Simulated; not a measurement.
{"formula": "Mn2Ge", "space_group": "P6_3/mmc", "property": "surface energy and work function", "of": {"face": "(1 0 -1 0)", "terminations": ["MnGe, with 2 Mn at 1.23 Å beneath it as cut", "MnGe, with 2 Mn at 1.28 Å beneath it as cut"]}, "method": {"name": "r²SCAN on a slab", "program": "dft", "known_error": "In our r²SCAN tests on four faces of Fe and Ni, work functions were 0.25 to 1.0 eV too low, and Fe's mean surface energy matched measurement; other magnets' are untested."}, "notes": ["The slab was started in the crystal's magnetic order, and no other was tried at the face.", "The surface stress is rough: in our test on one face of a metal, it went from 0.8 to 1.9 N/m with the mesh and the thickness.", "The moments are sizes, for each element's outermost atoms, however deep those lie. Each is within a sphere whose radius is about 0.4 of its atom's shortest bond, so a change in that bond at the face changes the value by that alone.", "The cut breaks 34.9 Mn–Ge (2.49 to 2.90 Å) and 17.4 Mn–Mn (2.83 to 2.85 Å) bonds per nm², for the two new faces together.", "The slab's two sides differ, so its energy and stress are their means, and any pair of numbers is in the order of the terminations.", "The slab is bare and stoichiometric. A learned potential (PET-OMat) chose its cut and starting positions, from which r²SCAN relaxed it, with its middle held. A reconstruction may have been missed, and no other thickness was tried.", "The remaining notes are on the crystal's structure and ground state.", "A real form can lie above another if it is made at high pressure or temperature. DFT can also misrank two forms, as r²SCAN puts rutile above anatase, and hcp Co above bcc.", "A non-collinear magnetic order, of which none was calculated, may be lower.", "r²SCAN can give a metal moments that are too large, or that the real one lacks, and can choose the wrong order.", "r²SCAN's large moments on Mn made several metals' volumes over 5% too large in our tests."], "caution": "The crystal's structure or ground state is in some doubt; see the notes after the results.", "structure": {"cell": {"a": 4.325, "c": 5.344}, "sites": [["Mn", "2a", 0, 0, 0], ["Mn", "2c", "1/3", "2/3", 0.25], ["Ge", "2d", "1/3", "2/3", 0.75]], "relaxed_in": "r²SCAN", "starting_structure": "a calculated one from the Materials Project", "slab": {"atoms": 24, "thickness_A": 15.1, "surface_cell": {"a": 4.29, "b": 5.34, "gamma": 90.0}}}, "values": {"mean_surface_energy_J_per_m2": 1.26, "work_function_eV": [4.17, 4.28], "mean_tensile_surface_stress_averaged_over_directions_N_per_m": 2.4, "outer_atoms_move_out_from_slab_middle_A": [{"Mn": 0.19, "Ge": 0.01}, {"Mn": 0.16, "Ge": 0.05}], "moment_within_spheres_of_topmost_atoms_μB": [{"Mn": 4.14}, {"Mn": 4.09}], "their_moment_within_spheres_in_the_crystal_μB": [{"Mn": 3.31}, {"Mn": 3.44}]}, "ground_state": {"method": "r²SCAN", "program": "dft", "energy_above_hull_meV_per_atom": 29, "magnetic_order": "antiferromagnetic"}, "notes_on_the_results": {"notes": ["Another cut of this face gives 1.32 J/m², as the mean of its two sides.", "Another cut of this face gives 1.21 J/m², as the mean of its two sides.", "The remaining notes are on the crystal's structure and ground state.", "Another structure of this formula, one built by analogy with a form of Ni₂Ge, in space group Pnma, lies 15 meV per atom below the crystal.", "In its magnetic order, a distortion strains the crystal by up to 0.7% and shifts atoms by up to 0.04 Å, which is averaged out in the structure that is given."]}, "run_times": {"this_property": ["The learned potential PET-OMat, first guess at the structure, which DFT may not use (12 atoms): 9 s on 4 vCPUs (Intel Xeon).", "The learned potential PET-OMat, screening and relaxations of candidate slabs, 3 runs (at most 96 atoms): from 35 s (1 face) to 4.0 min (13 faces) on 16 vCPUs (Intel Xeon), summing to 5.8 min.", "r²SCAN relaxation in a fixed cell, 6 runs (spin-polarised, cell with vacuum): from 3.2 min (24 atoms, 45 k-points, 4 steps) to 28 min (48 atoms, 27 k-points, 7 steps) on 16 vCPUs (AMD EPYC), summing to 88 min.", "r²SCAN single point, 11 runs (spin-polarised): from 47 s (12 atoms, 1,408 k-points) to 25 min (48 atoms, 52 k-points, cell with vacuum) on 16 vCPUs, summing to 1.7 h.", "Together these used 52 vCPU-hours.", "These runs were for 6 cuts of its faces together."]}}